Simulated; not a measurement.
{"material": "amorphous Sr₀.₇Hf₀.₃O₁.₃ on GaN", "family": "amorphous insulators on GaN and silicon carbide", "design": {"channel": "GaN", "host": "Sr", "guest": "Hf", "share": 0.3, "nitrogen": 0}, "what": "one periodic stack of amorphous Sr₀.₇Hf₀.₃O₁.₃ and GaN(0001), with two interfaces", "formula": "Ga120Hf14Sr32H18N120O69", "method": "Quenched from the melt with the learned potential PET-MAD, and partly relaxed in r²SCAN with the channel's inner planes held. The barriers use this stack's line-up, HSE06 edges for the channel, and dielectric-dependent PBE0 edges for the vibrating glass. The channel is two mirrored halves, whose backs are capped with hydrogen and face each other across a gap.", "check_against_measurements": {"summary": "Barriers for holes were compared with 18 photoemission values from three groups, mostly of simple oxides on GaN. A change of insulator within one group's values was 0.63 eV off, against 1.03 eV for predicting no change, but among the metal oxides alone it was hardly better than predicting no change. Barriers for electrons failed the same check (1.6 eV off, no better than no change), and oxynitrides, the interface's own dipole and the other properties are unchecked.", "properties": {"barrier for holes": {"bar": "missed, with an error in a change of 0.63 eV, where 0.5 was allowed and predicting no change gives 1.03", "least_change_taken_as_resolved": "0.65 eV"}}, "failed": {"barrier for electrons": "an error in a change of 1.63 eV, against a bar of 0.50 and 1.60 for predicting no change"}}, "known_limit": "Against 12 measured cases on GaN and SiC, ten of this method's conduction edges were within about 0.8 eV, as often high as low. MgO's was about 3 eV too low, and that of an oxide of Al and Ti 1.5 eV too high. So a change in the barrier for electrons between insulators was no better than predicting none.", "caveats": ["By our own rule, a cell is partly crystallised if its cations' strongest Bragg peak is over half a perfect crystal's. Glassy ones have 0.15 to 0.4 of it, and some lie between.", "The hybrid's gaps of these glasses can miss those of real films by about 2 eV either way. Silica's is 9.9 eV against a measured 8.9 (Afanas'ev and Stesmans, 2000), and MgO's barriers on GaN are 2.3 eV for holes and 0.1 for electrons, against a measured 1.2 and 2.8 (Supardan and colleagues, 2019)."], "quench_ps": 13.8, "partly_crystallised": false, "strongest_bragg_peak_of_the_cations": 0.217, "barriers_ev": {"electrons": 1.374, "holes": 0.794}, "r2scan_gap_at_one_k_point_ev": 2.27, "largest_force_left_ev_angstrom": 0.228, "structure_from_learned_potential": {"lattice_angstrom": [[9.567, 5.524, 0.0], [-9.567, 5.524, 0.0], [0.0, 0.0, 50.672]], "sites_fractional": [["Ga", 0.9993, 0.5015, 0.5522], ["Ga", 0.1719, 0.8357, 0.5561], ["Ga", 0.006, 0.0001, 0.5563], ["Ga", 0.1658, 0.3313, 0.5526], ["Ga", 0.33, 0.6625, 0.5576], ["Ga", 0.3374, 0.1719, 0.5525], ["Ga", 0.5022, 0.5025, 0.5531], ["Ga", 0.6682, 0.8331, 0.5543], ["Ga", 0.4988, 0.0016, 0.5445], ["Ga", 0.6661, 0.3364, 0.5549], ["Ga", 0.8352, 0.6694, 0.555], ["Ga", 0.8268, 0.1607, 0.5528], ["N", 0.1697, 0.669, 0.542], ["N", 0.3316, 0.0005, 0.5398], ["N", 0.1656, 0.1647, 0.541], ["N", 0.3329, 0.5009, 0.5415], ["N", 0.4996, 0.8325, 0.5419], ["N", 0.5027, 0.3365, 0.5402], ["N", 0.6698, 0.67, 0.5409], ["N", 0.8372, 0.9986, 0.5418], ["N", 0.6656, 0.1703, 0.5402], ["N", 0.8324, 0.5024, 0.5411], ["N", 0.004, 0.8338, 0.5423], ["N", 0.9962, 0.3304, 0.5407], ["Ga", 0.1679, 0.6678, 0.5033], ["Ga", 0.33, 0.9995, 0.5013], ["Ga", 0.1655, 0.1657, 0.5026], ["Ga", 0.3334, 0.5004, 0.5029], ["Ga", 0.4996, 0.8298, 0.5021], ["Ga", 0.5007, 0.334, 0.5023], ["Ga", 0.6677, 0.6669, 0.5026], ["Ga", 0.8348, 0.9995, 0.503], ["Ga", 0.6691, 0.1701, 0.5013], ["Ga", 0.8331, 0.5009, 0.5027], ["Ga", 0.0004, 0.8333, 0.5035], ["Ga", 0.9999, 0.3333, 0.5024], ["N", 0.0, 0.5, 0.4898], ["N", 0.1667, 0.8333, 0.4898], ["N", 0.0, 0.0, 0.4898], ["N", 0.1667, 0.3333, 0.4898], ["N", 0.3333, 0.6667, 0.4898], ["N", 0.3333, 0.1667, 0.4898], ["N", 0.5, 0.5, 0.4898], ["N", 0.6667, 0.8333, 0.4898], ["N", 0.5, 0.0, 0.4898], ["N", 0.6667, 0.3333, 0.4898], ["N", 0.8333, 0.6667, 0.4898], ["N", 0.8333, 0.1667, 0.4898], ["Ga", 0.0, 0.5, 0.4512], ["Ga", 0.1667, 0.8333, 0.4512], ["Ga", 0.0, 0.0, 0.4512], ["Ga", 0.1667, 0.3333, 0.4512], ["Ga", 0.3333, 0.6667, 0.4512], ["Ga", 0.3333, 0.1667, 0.4512], ["Ga", 0.5, 0.5, 0.4512], ["Ga", 0.6667, 0.8333, 0.4512], ["Ga", 0.5, 0.0, 0.4512], ["Ga", 0.6667, 0.3333, 0.4512], ["Ga", 0.8333, 0.6667, 0.4512], ["Ga", 0.8333, 0.1667, 0.4512], ["N", 0.1667, 0.6667, 0.4386], ["N", 0.3333, 1.0, 0.4386], ["N", 0.1667, 0.1667, 0.4386], ["N", 0.3333, 0.5, 0.4386], ["N", 0.5, 0.8333, 0.4386], ["N", 0.5, 0.3333, 0.4386], ["N", 0.6667, 0.6667, 0.4386], ["N", 0.8333, 1.0, 0.4386], ["N", 0.6667, 0.1667, 0.4386], ["N", 0.8333, 0.5, 0.4386], ["N", 0.0, 0.8333, 0.4386], ["N", 1.0, 0.3333, 0.4386], ["Ga", 0.1667, 0.6667, 0.4], ["Ga", 0.3333, 1.0, 0.4], ["Ga", 0.1667, 0.1667, 0.4], ["Ga", 0.3333, 0.5, 0.4], ["Ga", 0.5, 0.8333, 0.4], ["Ga", 0.5, 0.3333, 0.4], ["Ga", 0.6667, 0.6667, 0.4], ["Ga", 0.8333, 1.0, 0.4], ["Ga", 0.6667, 0.1667, 0.4], ["Ga", 0.8333, 0.5, 0.4], ["Ga", 0.0, 0.8333, 0.4], ["Ga", 1.0, 0.3333, 0.4], ["N", 0.0, 0.5, 0.3873], ["N", 0.1667, 0.8333, 0.3873], ["N", 0.0, 0.0, 0.3873], ["N", 0.1667, 0.3333, 0.3873], ["N", 0.3333, 0.6667, 0.3873], ["N", 0.3333, 0.1667, 0.3873], ["N", 0.5, 0.5, 0.3873], ["N", 0.6667, 0.8333, 0.3873], ["N", 0.5, 0.0, 0.3873], ["N", 0.6667, 0.3333, 0.3873], ["N", 0.8333, 0.6667, 0.3873], ["N", 0.8333, 0.1667, 0.3873], ["Ga", 0.0, 0.5, 0.3487], ["Ga", 0.1667, 0.8333, 0.3487], ["Ga", 0.0, 0.0, 0.3487], ["Ga", 0.1667, 0.3333, 0.3487], ["Ga", 0.3333, 0.6667, 0.3487], ["Ga", 0.3333, 0.1667, 0.3487], ["Ga", 0.5, 0.5, 0.3487], ["Ga", 0.6667, 0.8333, 0.3487], ["Ga", 0.5, 0.0, 0.3487], ["Ga", 0.6667, 0.3333, 0.3487], ["Ga", 0.8333, 0.6667, 0.3487], ["Ga", 0.8333, 0.1667, 0.3487], ["N", 0.1667, 0.6667, 0.3361], ["N", 0.3333, 1.0, 0.3361], ["N", 0.1667, 0.1667, 0.3361], ["N", 0.3333, 0.5, 0.3361], ["N", 0.5, 0.8333, 0.3361], ["N", 0.5, 0.3333, 0.3361], ["N", 0.6667, 0.6667, 0.3361], ["N", 0.8333, 1.0, 0.3361], ["N", 0.6667, 0.1667, 0.3361], ["N", 0.8333, 0.5, 0.3361], ["N", 0.0, 0.8333, 0.3361], ["N", 1.0, 0.3333, 0.3361], ["H", 0.3333, 1.0, 0.3159], ["H", 0.1667, 0.1667, 0.3159], ["H", 0.3333, 0.5, 0.3159], ["H", 0.5, 0.8333, 0.3159], ["H", 0.6667, 0.6667, 0.3159], ["H", 0.6667, 0.1667, 0.3159], ["H", 0.8333, 0.5, 0.3159], ["H", 0.0, 0.8333, 0.3159], ["H", 1.0, 0.3333, 0.3159], ["Ga", 0.997, 0.4941, 0.9996], ["Ga", 0.1662, 0.8305, 0.9999], ["Ga", 0.9992, 0.9952, 0.9978], ["Ga", 0.1886, 0.3362, 0.0002], ["Ga", 0.3302, 0.6647, 0.9993], ["Ga", 0.3335, 0.1653, 0.007], ["Ga", 0.4833, 0.4829, 0.0012], ["Ga", 0.6626, 0.8261, 0.9993], ["Ga", 0.5056, 0.0001, 1.0], ["Ga", 0.6664, 0.3234, 0.0006], ["Ga", 0.8329, 0.6637, 0.0001], ["Ga", 0.8377, 0.1616, 0.9971], ["N", 0.1634, 0.6629, 0.0124], ["N", 0.3356, 0.9983, 0.0131], ["N", 0.1634, 0.16, 0.0129], ["N", 0.3342, 0.5071, 0.0148], ["N", 0.4983, 0.8299, 0.0123], ["N", 0.5032, 0.3287, 0.0141], ["N", 0.6584, 0.6545, 0.0111], ["N", 0.8328, 0.9929, 0.0118], ["N", 0.6732, 0.1627, 0.0127], ["N", 0.8299, 0.4945, 0.0129], ["N", 0.0, 0.8318, 0.0122], ["N", 0.0097, 0.3289, 0.0102], ["Ga", 0.1663, 0.6656, 0.0509], ["Ga", 0.3338, 0.9979, 0.052], ["Ga", 0.1638, 0.1654, 0.0521], ["Ga", 0.3332, 0.5016, 0.0524], ["Ga", 0.4999, 0.8323, 0.0509], ["Ga", 0.5025, 0.3346, 0.0526], ["Ga", 0.6658, 0.6656, 0.0506], ["Ga", 0.8332, 0.9994, 0.0504], ["Ga", 0.6681, 0.166, 0.0511], ["Ga", 0.8332, 0.4996, 0.0512], ["Ga", 0.0002, 0.8337, 0.0509], ["Ga", 0.0008, 0.3324, 0.0501], ["N", 0.0, 0.5, 0.0639], ["N", 0.1667, 0.8333, 0.0639], ["N", 0.0, 0.0, 0.0639], ["N", 0.1667, 0.3333, 0.0639], ["N", 0.3333, 0.6667, 0.0639], ["N", 0.3333, 0.1667, 0.0639], ["N", 0.5, 0.5, 0.0639], ["N", 0.6667, 0.8333, 0.0639], ["N", 0.5, 0.0, 0.0639], ["N", 0.6667, 0.3333, 0.0639], ["N", 0.8333, 0.6667, 0.0639], ["N", 0.8333, 0.1667, 0.0639], ["Ga", 0.0, 0.5, 0.1025], ["Ga", 0.1667, 0.8333, 0.1025], ["Ga", 0.0, 0.0, 0.1025], ["Ga", 0.1667, 0.3333, 0.1025], ["Ga", 0.3333, 0.6667, 0.1025], ["Ga", 0.3333, 0.1667, 0.1025], ["Ga", 0.5, 0.5, 0.1025], ["Ga", 0.6667, 0.8333, 0.1025], ["Ga", 0.5, 0.0, 0.1025], ["Ga", 0.6667, 0.3333, 0.1025], ["Ga", 0.8333, 0.6667, 0.1025], ["Ga", 0.8333, 0.1667, 0.1025], ["N", 0.1667, 0.6667, 0.1151], ["N", 0.3333, 1.0, 0.1151], ["N", 0.1667, 0.1667, 0.1151], ["N", 0.3333, 0.5, 0.1151], ["N", 0.5, 0.8333, 0.1151], ["N", 0.5, 0.3333, 0.1151], ["N", 0.6667, 0.6667, 0.1151], ["N", 0.8333, 1.0, 0.1151], ["N", 0.6667, 0.1667, 0.1151], ["N", 0.8333, 0.5, 0.1151], ["N", 0.0, 0.8333, 0.1151], ["N", 1.0, 0.3333, 0.1151], ["Ga", 0.1667, 0.6667, 0.1538], ["Ga", 0.3333, 1.0, 0.1538], ["Ga", 0.1667, 0.1667, 0.1538], ["Ga", 0.3333, 0.5, 0.1538], ["Ga", 0.5, 0.8333, 0.1538], ["Ga", 0.5, 0.3333, 0.1538], ["Ga", 0.6667, 0.6667, 0.1538], ["Ga", 0.8333, 1.0, 0.1538], ["Ga", 0.6667, 0.1667, 0.1538], ["Ga", 0.8333, 0.5, 0.1538], ["Ga", 0.0, 0.8333, 0.1538], ["Ga", 1.0, 0.3333, 0.1538], ["N", 0.0, 0.5, 0.1664], ["N", 0.1667, 0.8333, 0.1664], ["N", 0.0, 0.0, 0.1664], ["N", 0.1667, 0.3333, 0.1664], ["N", 0.3333, 0.6667, 0.1664], ["N", 0.3333, 0.1667, 0.1664], ["N", 0.5, 0.5, 0.1664], ["N", 0.6667, 0.8333, 0.1664], ["N", 0.5, 0.0, 0.1664], ["N", 0.6667, 0.3333, 0.1664], ["N", 0.8333, 0.6667, 0.1664], ["N", 0.8333, 0.1667, 0.1664], ["Ga", 0.0, 0.5, 0.205], ["Ga", 0.1667, 0.8333, 0.205], ["Ga", 0.0, 0.0, 0.205], ["Ga", 0.1667, 0.3333, 0.205], ["Ga", 0.3333, 0.6667, 0.205], ["Ga", 0.3333, 0.1667, 0.205], ["Ga", 0.5, 0.5, 0.205], ["Ga", 0.6667, 0.8333, 0.205], ["Ga", 0.5, 0.0, 0.205], ["Ga", 0.6667, 0.3333, 0.205], ["Ga", 0.8333, 0.6667, 0.205], ["Ga", 0.8333, 0.1667, 0.205], ["N", 0.1667, 0.6667, 0.2177], ["N", 0.3333, 1.0, 0.2177], ["N", 0.1667, 0.1667, 0.2177], ["N", 0.3333, 0.5, 0.2177], ["N", 0.5, 0.8333, 0.2177], ["N", 0.5, 0.3333, 0.2177], ["N", 0.6667, 0.6667, 0.2177], ["N", 0.8333, 1.0, 0.2177], ["N", 0.6667, 0.1667, 0.2177], ["N", 0.8333, 0.5, 0.2177], ["N", 0.0, 0.8333, 0.2177], ["N", 1.0, 0.3333, 0.2177], ["H", 0.3333, 1.0, 0.2378], ["H", 0.1667, 0.1667, 0.2378], ["H", 0.3333, 0.5, 0.2378], ["H", 0.5, 0.8333, 0.2378], ["H", 0.6667, 0.6667, 0.2378], ["H", 0.6667, 0.1667, 0.2378], ["H", 0.8333, 0.5, 0.2378], ["H", 0.0, 0.8333, 0.2378], ["H", 1.0, 0.3333, 0.2378], ["O", 0.2917, 0.3671, 0.9107], ["Sr", 0.2489, 0.493, 0.7798], ["Hf", 0.9757, 0.3145, 0.6028], ["O", 0.8498, 0.5758, 0.8468], ["Sr", 0.5703, 0.5739, 0.831], ["O", 0.8865, 0.9981, 0.7699], ["O", 0.8859, 0.5042, 0.9128], ["O", 0.4512, 0.8569, 0.6561], ["O", 0.8304, 0.675, 0.5923], ["Sr", 0.6943, 0.4899, 0.8841], ["O", 0.4975, 0.9939, 0.9641], ["O", 0.5823, 0.6273, 0.6929], ["Sr", 0.4566, 0.2835, 0.79], ["O", 0.9095, 0.5444, 0.755], ["O", 0.5882, 0.3395, 0.6821], ["Sr", 0.2951, 0.1968, 0.7261], ["O", 0.4861, 0.8287, 0.9155], ["O", 0.5127, 0.4271, 0.6407], ["Sr", 0.0981, 0.4782, 0.9308], ["O", 0.0793, 0.0739, 0.8593], ["O", 0.5145, 0.2707, 0.7465], ["O", 0.3641, 0.9912, 0.9138], ["O", 0.8398, 0.6098, 0.6971], ["Sr", 0.412, 0.2628, 0.9387], ["Sr", 0.3938, 0.7075, 0.7087], ["O", 0.2001, 0.8603, 0.592], ["O", 0.834, 0.0071, 0.6377], ["Sr", 0.7591, 0.2856, 0.6571], ["Hf", 0.8232, 0.8662, 0.6137], ["Hf", 0.6665, 0.4984, 0.6109], ["O", 0.9172, 0.9941, 0.6959], ["O", 0.8558, 0.8569, 0.9138], ["Hf", 0.6291, 0.1537, 0.8492], ["Sr", 0.6955, 0.7954, 0.7897], ["O", 0.2209, 0.5918, 0.7416], ["Sr", 0.0387, 0.5509, 0.8653], ["O", 0.0064, 0.0039, 0.9609], ["Hf", 0.3085, 0.9089, 0.6667], ["O", 0.532, 0.5929, 0.8812], ["Sr", 0.6935, 0.5154, 0.7407], ["O", 0.8301, 0.1375, 0.9615], ["Hf", 0.3196, 0.471, 0.876], ["O", 0.8205, 0.2521, 0.8344], ["O", 0.4525, 0.6674, 0.8017], ["Sr", 0.8564, 0.4761, 0.8039], ["Sr", 0.9759, 0.8318, 0.8416], ["O", 0.3216, 0.6546, 0.9621], ["Sr", 0.9978, 0.5125, 0.7131], ["O", 0.3452, 0.6713, 0.5932], ["Sr", 0.4917, 0.9002, 0.6095], ["Sr", 0.1261, 0.7299, 0.7653], ["O", 0.4937, 0.156, 0.8248], ["Sr", 0.3383, 0.4701, 0.617], ["O", 0.352, 0.0737, 0.69], ["O", 0.8034, 0.1578, 0.5888], ["O", 0.808, 0.0687, 0.9105], ["O", 0.5215, 0.5128, 0.5888], ["Hf", 0.7884, 0.4853, 0.9469], ["Sr", 0.0405, 0.234, 0.8346], ["O", 0.6723, 0.8465, 0.5906], ["O", 0.1207, 0.5802, 0.8069], ["Sr", 0.6433, 0.1277, 0.9263], ["Hf", 0.8256, 0.9655, 0.9429], ["O", 0.6165, 0.4727, 0.9293], ["Hf", 0.6805, 0.5509, 0.672], ["O", 0.995, 0.4875, 0.5884], ["O", 0.0135, 0.9803, 0.5938], ["O", 0.3437, 0.3648, 0.9745], ["O", 0.1999, 0.756, 0.6926], ["Sr", 0.0258, 0.6587, 0.6204], ["O", 0.849, 0.6667, 0.9638], ["Sr", 0.0481, 0.1566, 0.8991], ["O", 0.3094, 0.6508, 0.8677], ["Sr", 0.3403, 0.7696, 0.8247], ["O", 0.957, 0.4753, 0.9645], ["O", 0.5913, 0.9365, 0.7168], ["O", 0.1969, 0.7113, 0.914], ["O", 0.1448, 0.3211, 0.5889], ["Sr", 0.033, 0.8112, 0.9304], ["Hf", 0.3482, 0.8344, 0.944], ["Sr", 0.0393, 0.1818, 0.6653], ["O", 0.5948, 0.2385, 0.8799], ["O", 0.7504, 0.8154, 0.8348], ["Hf", 0.3491, 0.8398, 0.8863], ["O", 0.5291, 0.9512, 0.8609], ["Hf", 0.0709, 0.0161, 0.7733], ["O", 0.2204, 0.1857, 0.6368], ["Sr", 0.0215, 0.852, 0.697], ["O", 0.1243, 0.9552, 0.7414], ["O", 0.3967, 0.0805, 0.6375], ["Sr", 0.6833, 0.8674, 0.6746], ["Sr", 0.5801, 0.1546, 0.7146], ["O", 0.1944, 0.8439, 0.9644], ["O", 0.6705, 0.3509, 0.5907], ["O", 0.6468, 0.5259, 0.789], ["Sr", 0.3176, 0.125, 0.8594], ["O", 0.7938, 0.5016, 0.641], ["O", 0.2182, 0.8543, 0.8606], ["Sr", 0.6846, 0.858, 0.8787], ["O", 0.3397, 0.1652, 0.5876], ["O", 0.0738, 0.8825, 0.7978], ["Hf", 0.3907, 0.2434, 0.6621], ["O", 0.2121, 0.2209, 0.7772], ["Sr", 0.5123, 0.6233, 0.9333], ["Hf", 0.2196, 0.0345, 0.6139], ["O", 0.8341, 0.2666, 0.7011], ["O", 0.0972, 0.3687, 0.8754], ["O", 0.1351, 0.874, 0.6463], ["O", 0.6649, 0.8172, 0.9629], ["O", 0.7336, 0.7107, 0.6412], ["O", 0.3331, 0.366, 0.8456], ["Sr", 0.8308, 0.0771, 0.7282], ["O", 0.2797, 0.29, 0.6859], ["O", 0.642, 0.3044, 0.9641], ["O", 0.9937, 0.3519, 0.6402]]}, "structure_after_r2scan": {"lattice_angstrom": [[9.567, 5.524, 0.0], [-9.567, 5.524, 0.0], [0.0, 0.0, 50.672]], "sites_fractional": [["Ga", 0.0, 0.503, 0.5523], ["Ga", 0.1717, 0.8367, 0.5559], ["Ga", 0.0064, 0.0011, 0.5565], ["Ga", 0.1671, 0.3329, 0.5528], ["Ga", 0.3315, 0.6651, 0.5579], ["Ga", 0.3382, 0.1725, 0.5525], ["Ga", 0.5025, 0.503, 0.5533], ["Ga", 0.6689, 0.834, 0.5544], ["Ga", 0.4992, 0.0023, 0.5449], ["Ga", 0.6667, 0.3376, 0.5546], ["Ga", 0.8353, 0.6707, 0.555], ["Ga", 0.8281, 0.1621, 0.5528], ["N", 0.1705, 0.6702, 0.542], ["N", 0.3321, 0.0011, 0.5398], ["N", 0.1664, 0.1658, 0.5412], ["N", 0.3338, 0.5026, 0.5417], ["N", 0.5006, 0.8336, 0.5419], ["N", 0.5032, 0.3375, 0.5401], ["N", 0.67, 0.6708, 0.5409], ["N", 0.838, 0.9997, 0.5418], ["N", 0.6664, 0.1709, 0.5403], ["N", 0.8335, 0.504, 0.5411], ["N", 0.004, 0.8352, 0.5423], ["N", 0.9974, 0.3321, 0.5407], ["Ga", 0.1681, 0.6679, 0.5034], ["Ga", 0.3301, 0.9997, 0.5015], ["Ga", 0.1655, 0.1659, 0.5028], ["Ga", 0.3335, 0.5007, 0.5031], ["Ga", 0.4997, 0.8299, 0.5023], ["Ga", 0.5008, 0.3343, 0.5024], ["Ga", 0.6677, 0.667, 0.5028], ["Ga", 0.835, 0.9996, 0.5032], ["Ga", 0.6691, 0.1701, 0.5015], ["Ga", 0.8333, 0.5013, 0.5028], ["Ga", 0.0003, 0.8335, 0.5035], ["Ga", 0.0001, 0.3336, 0.5025], ["N", 0.0, 0.5, 0.4898], ["N", 0.1667, 0.8333, 0.4898], ["N", 0.0, 0.0, 0.4898], ["N", 0.1667, 0.3333, 0.4898], ["N", 0.3333, 0.6667, 0.4898], ["N", 0.3333, 0.1667, 0.4898], ["N", 0.5, 0.5, 0.4898], ["N", 0.6667, 0.8333, 0.4898], ["N", 0.5, 0.0, 0.4898], ["N", 0.6667, 0.3333, 0.4898], ["N", 0.8333, 0.6667, 0.4898], ["N", 0.8333, 0.1667, 0.4898], ["Ga", 0.0, 0.5, 0.4512], ["Ga", 0.1667, 0.8333, 0.4512], ["Ga", 0.0, 0.0, 0.4512], ["Ga", 0.1667, 0.3333, 0.4512], ["Ga", 0.3333, 0.6667, 0.4512], ["Ga", 0.3333, 0.1667, 0.4512], ["Ga", 0.5, 0.5, 0.4512], ["Ga", 0.6667, 0.8333, 0.4512], ["Ga", 0.5, 0.0, 0.4512], ["Ga", 0.6667, 0.3333, 0.4512], ["Ga", 0.8333, 0.6667, 0.4512], ["Ga", 0.8333, 0.1667, 0.4512], ["N", 0.1667, 0.6667, 0.4386], ["N", 0.3333, 1.0, 0.4386], ["N", 0.1667, 0.1667, 0.4386], ["N", 0.3333, 0.5, 0.4386], ["N", 0.5, 0.8333, 0.4386], ["N", 0.5, 0.3333, 0.4386], ["N", 0.6667, 0.6667, 0.4386], ["N", 0.8333, 1.0, 0.4386], ["N", 0.6667, 0.1667, 0.4386], ["N", 0.8333, 0.5, 0.4386], ["N", 0.0, 0.8333, 0.4386], ["N", 1.0, 0.3333, 0.4386], ["Ga", 0.1667, 0.6667, 0.4], ["Ga", 0.3333, 1.0, 0.4], ["Ga", 0.1667, 0.1667, 0.4], ["Ga", 0.3333, 0.5, 0.4], ["Ga", 0.5, 0.8333, 0.4], ["Ga", 0.5, 0.3333, 0.4], ["Ga", 0.6667, 0.6667, 0.4], ["Ga", 0.8333, 1.0, 0.4], ["Ga", 0.6667, 0.1667, 0.4], ["Ga", 0.8333, 0.5, 0.4], ["Ga", 0.0, 0.8333, 0.4], ["Ga", 1.0, 0.3333, 0.4], ["N", 0.0, 0.5, 0.3873], ["N", 0.1667, 0.8333, 0.3873], ["N", 0.0, 0.0, 0.3873], ["N", 0.1667, 0.3333, 0.3873], ["N", 0.3333, 0.6667, 0.3873], ["N", 0.3333, 0.1667, 0.3873], ["N", 0.5, 0.5, 0.3873], ["N", 0.6667, 0.8333, 0.3873], ["N", 0.5, 0.0, 0.3873], ["N", 0.6667, 0.3333, 0.3873], ["N", 0.8333, 0.6667, 0.3873], ["N", 0.8333, 0.1667, 0.3873], ["Ga", 0.0, 0.5, 0.3487], ["Ga", 0.1667, 0.8333, 0.3487], ["Ga", 0.0, 0.0, 0.3487], ["Ga", 0.1667, 0.3333, 0.3487], ["Ga", 0.3333, 0.6667, 0.3487], ["Ga", 0.3333, 0.1667, 0.3487], ["Ga", 0.5, 0.5, 0.3487], ["Ga", 0.6667, 0.8333, 0.3487], ["Ga", 0.5, 0.0, 0.3487], ["Ga", 0.6667, 0.3333, 0.3487], ["Ga", 0.8333, 0.6667, 0.3487], ["Ga", 0.8333, 0.1667, 0.3487], ["N", 0.1667, 0.6667, 0.3361], ["N", 0.3333, 1.0, 0.3361], ["N", 0.1667, 0.1667, 0.3361], ["N", 0.3333, 0.5, 0.3361], ["N", 0.5, 0.8333, 0.3361], ["N", 0.5, 0.3333, 0.3361], ["N", 0.6667, 0.6667, 0.3361], ["N", 0.8333, 1.0, 0.3361], ["N", 0.6667, 0.1667, 0.3361], ["N", 0.8333, 0.5, 0.3361], ["N", 0.0, 0.8333, 0.3361], ["N", 1.0, 0.3333, 0.3361], ["H", 0.3333, 1.0, 0.3159], ["H", 0.1667, 0.1667, 0.3159], ["H", 0.3333, 0.5, 0.3159], ["H", 0.5, 0.8333, 0.3159], ["H", 0.6667, 0.6667, 0.3159], ["H", 0.6667, 0.1667, 0.3159], ["H", 0.8333, 0.5, 0.3159], ["H", 0.0, 0.8333, 0.3159], ["H", 1.0, 0.3333, 0.3159], ["Ga", 0.9957, 0.4962, 0.9985], ["Ga", 0.1668, 0.8356, 0.9999], ["Ga", 0.9973, 0.9957, 0.9982], ["Ga", 0.1792, 0.3307, 0.0014], ["Ga", 0.3299, 0.668, 0.9986], ["Ga", 0.3336, 0.1782, 0.0023], ["Ga", 0.4855, 0.4808, 0.0015], ["Ga", 0.6608, 0.8284, 0.9995], ["Ga", 0.5024, 0.0031, 0.0015], ["Ga", 0.6665, 0.3265, 0.0001], ["Ga", 0.8332, 0.6667, 0.0007], ["Ga", 0.8343, 0.161, 0.9983], ["N", 0.163, 0.6648, 0.0119], ["N", 0.3338, 0.0068, 0.0125], ["N", 0.1593, 0.1586, 0.0136], ["N", 0.3329, 0.5048, 0.013], ["N", 0.4962, 0.831, 0.0127], ["N", 0.506, 0.3305, 0.0148], ["N", 0.6576, 0.6567, 0.0112], ["N", 0.8313, 0.9931, 0.0124], ["N", 0.6725, 0.1661, 0.0132], ["N", 0.8309, 0.497, 0.0128], ["N", 0.9998, 0.8337, 0.0126], ["N", 0.0062, 0.331, 0.0105], ["Ga", 0.1659, 0.666, 0.0505], ["Ga", 0.3333, 0.0008, 0.0511], ["Ga", 0.1645, 0.1646, 0.0519], ["Ga", 0.3333, 0.5017, 0.0517], ["Ga", 0.4995, 0.8326, 0.051], ["Ga", 0.5018, 0.3333, 0.0525], ["Ga", 0.6656, 0.6657, 0.0506], ["Ga", 0.8335, 0.9994, 0.0506], ["Ga", 0.668, 0.167, 0.0512], ["Ga", 0.8329, 0.4995, 0.0509], ["Ga", 0.0004, 0.8342, 0.051], ["Ga", 0.0002, 0.333, 0.0502], ["N", 0.0, 0.5, 0.0639], ["N", 0.1667, 0.8333, 0.0639], ["N", 0.0, 0.0, 0.0639], ["N", 0.1667, 0.3333, 0.0639], ["N", 0.3333, 0.6667, 0.0639], ["N", 0.3333, 0.1667, 0.0639], ["N", 0.5, 0.5, 0.0639], ["N", 0.6667, 0.8333, 0.0639], ["N", 0.5, 0.0, 0.0639], ["N", 0.6667, 0.3333, 0.0639], ["N", 0.8333, 0.6667, 0.0639], ["N", 0.8333, 0.1667, 0.0639], ["Ga", 0.0, 0.5, 0.1025], ["Ga", 0.1667, 0.8333, 0.1025], ["Ga", 0.0, 0.0, 0.1025], ["Ga", 0.1667, 0.3333, 0.1025], ["Ga", 0.3333, 0.6667, 0.1025], ["Ga", 0.3333, 0.1667, 0.1025], ["Ga", 0.5, 0.5, 0.1025], ["Ga", 0.6667, 0.8333, 0.1025], ["Ga", 0.5, 0.0, 0.1025], ["Ga", 0.6667, 0.3333, 0.1025], ["Ga", 0.8333, 0.6667, 0.1025], ["Ga", 0.8333, 0.1667, 0.1025], ["N", 0.1667, 0.6667, 0.1151], ["N", 0.3333, 1.0, 0.1151], ["N", 0.1667, 0.1667, 0.1151], ["N", 0.3333, 0.5, 0.1151], ["N", 0.5, 0.8333, 0.1151], ["N", 0.5, 0.3333, 0.1151], ["N", 0.6667, 0.6667, 0.1151], ["N", 0.8333, 1.0, 0.1151], ["N", 0.6667, 0.1667, 0.1151], ["N", 0.8333, 0.5, 0.1151], ["N", 0.0, 0.8333, 0.1151], ["N", 1.0, 0.3333, 0.1151], ["Ga", 0.1667, 0.6667, 0.1538], ["Ga", 0.3333, 1.0, 0.1538], ["Ga", 0.1667, 0.1667, 0.1538], ["Ga", 0.3333, 0.5, 0.1538], ["Ga", 0.5, 0.8333, 0.1538], ["Ga", 0.5, 0.3333, 0.1538], ["Ga", 0.6667, 0.6667, 0.1538], ["Ga", 0.8333, 1.0, 0.1538], ["Ga", 0.6667, 0.1667, 0.1538], ["Ga", 0.8333, 0.5, 0.1538], ["Ga", 0.0, 0.8333, 0.1538], ["Ga", 1.0, 0.3333, 0.1538], ["N", 0.0, 0.5, 0.1664], ["N", 0.1667, 0.8333, 0.1664], ["N", 0.0, 0.0, 0.1664], ["N", 0.1667, 0.3333, 0.1664], ["N", 0.3333, 0.6667, 0.1664], ["N", 0.3333, 0.1667, 0.1664], ["N", 0.5, 0.5, 0.1664], ["N", 0.6667, 0.8333, 0.1664], ["N", 0.5, 0.0, 0.1664], ["N", 0.6667, 0.3333, 0.1664], ["N", 0.8333, 0.6667, 0.1664], ["N", 0.8333, 0.1667, 0.1664], ["Ga", 0.0, 0.5, 0.205], ["Ga", 0.1667, 0.8333, 0.205], ["Ga", 0.0, 0.0, 0.205], ["Ga", 0.1667, 0.3333, 0.205], ["Ga", 0.3333, 0.6667, 0.205], ["Ga", 0.3333, 0.1667, 0.205], ["Ga", 0.5, 0.5, 0.205], ["Ga", 0.6667, 0.8333, 0.205], ["Ga", 0.5, 0.0, 0.205], ["Ga", 0.6667, 0.3333, 0.205], ["Ga", 0.8333, 0.6667, 0.205], ["Ga", 0.8333, 0.1667, 0.205], ["N", 0.1667, 0.6667, 0.2177], ["N", 0.3333, 1.0, 0.2177], ["N", 0.1667, 0.1667, 0.2177], ["N", 0.3333, 0.5, 0.2177], ["N", 0.5, 0.8333, 0.2177], ["N", 0.5, 0.3333, 0.2177], ["N", 0.6667, 0.6667, 0.2177], ["N", 0.8333, 1.0, 0.2177], ["N", 0.6667, 0.1667, 0.2177], ["N", 0.8333, 0.5, 0.2177], ["N", 0.0, 0.8333, 0.2177], ["N", 1.0, 0.3333, 0.2177], ["H", 0.3333, 1.0, 0.2378], ["H", 0.1667, 0.1667, 0.2378], ["H", 0.3333, 0.5, 0.2378], ["H", 0.5, 0.8333, 0.2378], ["H", 0.6667, 0.6667, 0.2378], ["H", 0.6667, 0.1667, 0.2378], ["H", 0.8333, 0.5, 0.2378], ["H", 0.0, 0.8333, 0.2378], ["H", 1.0, 0.3333, 0.2378], ["O", 0.2985, 0.4281, 0.9102], ["Sr", 0.2611, 0.5418, 0.7856], ["Hf", 0.9782, 0.3191, 0.6028], ["O", 0.8594, 0.6355, 0.8464], ["Sr", 0.5713, 0.6263, 0.8297], ["O", 0.9127, 0.0497, 0.7724], ["O", 0.8983, 0.5509, 0.9131], ["O", 0.4546, 0.8631, 0.6583], ["O", 0.83, 0.6786, 0.5922], ["Sr", 0.7087, 0.5496, 0.8844], ["O", 0.5004, 0.0022, 0.966], ["O", 0.6003, 0.6388, 0.6957], ["Sr", 0.4764, 0.3241, 0.7877], ["O", 0.925, 0.6065, 0.7562], ["O", 0.5962, 0.3488, 0.6813], ["Sr", 0.3136, 0.2318, 0.7255], ["O", 0.4923, 0.8604, 0.9156], ["O", 0.5182, 0.4375, 0.6406], ["Sr", 0.1078, 0.519, 0.9279], ["O", 0.075, 0.1258, 0.8608], ["O", 0.538, 0.312, 0.7449], ["O", 0.3842, 0.0344, 0.9176], ["O", 0.8527, 0.6228, 0.6958], ["Sr", 0.4198, 0.2752, 0.9339], ["Sr", 0.4007, 0.7353, 0.7125], ["O", 0.1973, 0.8618, 0.5917], ["O", 0.8315, 0.0137, 0.6376], ["Sr", 0.7792, 0.3051, 0.6598], ["Hf", 0.8248, 0.8728, 0.6141], ["Hf", 0.6682, 0.5012, 0.6105], ["O", 0.926, 0.008, 0.6958], ["O", 0.8207, 0.8373, 0.9144], ["Hf", 0.6252, 0.2044, 0.8482], ["Sr", 0.6994, 0.8562, 0.7889], ["O", 0.2281, 0.6295, 0.7459], ["Sr", 0.0544, 0.6141, 0.8622], ["O", 0.0037, 0.0043, 0.961], ["Hf", 0.3143, 0.9202, 0.6676], ["O", 0.5329, 0.6302, 0.8788], ["Sr", 0.7038, 0.5623, 0.7394], ["O", 0.8259, 0.1352, 0.963], ["Hf", 0.3207, 0.5264, 0.8742], ["O", 0.818, 0.3112, 0.8344], ["O", 0.4619, 0.7373, 0.8021], ["Sr", 0.8613, 0.5334, 0.8041], ["Sr", 0.9764, 0.8874, 0.8424], ["O", 0.3243, 0.6695, 0.9615], ["Sr", 0.0083, 0.5401, 0.7171], ["O", 0.348, 0.6778, 0.5935], ["Sr", 0.5004, 0.9059, 0.6114], ["Sr", 0.1468, 0.7789, 0.7674], ["O", 0.4881, 0.1688, 0.8207], ["Sr", 0.3398, 0.4758, 0.6178], ["O", 0.3584, 0.0881, 0.6903], ["O", 0.8074, 0.1612, 0.5887], ["O", 0.8232, 0.0863, 0.9118], ["O", 0.5199, 0.5132, 0.5888], ["Hf", 0.79, 0.5022, 0.9464], ["Sr", 0.0281, 0.2829, 0.8369], ["O", 0.6735, 0.8484, 0.5907], ["O", 0.1271, 0.6385, 0.81], ["Sr", 0.6556, 0.1385, 0.9314], ["Hf", 0.8258, 0.9679, 0.943], ["O", 0.62, 0.4914, 0.9292], ["Hf", 0.6899, 0.5624, 0.6719], ["O", 0.9964, 0.4911, 0.5885], ["O", 0.0145, 0.9845, 0.5941], ["O", 0.341, 0.3281, 0.9761], ["O", 0.2095, 0.7769, 0.6952], ["Sr", 0.028, 0.6645, 0.6206], ["O", 0.8517, 0.6779, 0.9647], ["Sr", 0.0634, 0.2161, 0.9008], ["O", 0.3224, 0.7098, 0.8665], ["Sr", 0.3537, 0.8473, 0.8248], ["O", 0.9544, 0.4775, 0.9633], ["O", 0.6091, 0.9598, 0.7186], ["O", 0.206, 0.7544, 0.9133], ["O", 0.1475, 0.327, 0.589], ["Sr", 0.0299, 0.8241, 0.93], ["Hf", 0.352, 0.8527, 0.9447], ["Sr", 0.0487, 0.189, 0.6642], ["O", 0.5667, 0.2975, 0.8733], ["O", 0.7534, 0.8659, 0.8339], ["Hf", 0.3609, 0.8961, 0.8876], ["O", 0.5444, 0.0124, 0.864], ["Hf", 0.0988, 0.0707, 0.7749], ["O", 0.2261, 0.1904, 0.6361], ["Sr", 0.0336, 0.8694, 0.6997], ["O", 0.1386, 0.9915, 0.7439], ["O", 0.4018, 0.0844, 0.6374], ["Sr", 0.6914, 0.8767, 0.6763], ["Sr", 0.5929, 0.1791, 0.7156], ["O", 0.1901, 0.8497, 0.9643], ["O", 0.6724, 0.3548, 0.5903], ["O", 0.6491, 0.5717, 0.7883], ["Sr", 0.3076, 0.1689, 0.8516], ["O", 0.7978, 0.5085, 0.6404], ["O", 0.2301, 0.9148, 0.8627], ["Sr", 0.6846, 0.8969, 0.8786], ["O", 0.344, 0.166, 0.5875], ["O", 0.1285, 0.9717, 0.8036], ["Hf", 0.3988, 0.2524, 0.6615], ["O", 0.2416, 0.2722, 0.7733], ["Sr", 0.5205, 0.6476, 0.9303], ["Hf", 0.2246, 0.0371, 0.614], ["O", 0.8488, 0.2922, 0.7039], ["O", 0.0981, 0.4244, 0.8771], ["O", 0.1408, 0.8798, 0.6468], ["O", 0.6632, 0.8249, 0.9634], ["O", 0.739, 0.7207, 0.642], ["O", 0.3146, 0.425, 0.8415], ["Sr", 0.8518, 0.1038, 0.7285], ["O", 0.2891, 0.306, 0.684], ["O", 0.6449, 0.3158, 0.9635], ["O", 0.0042, 0.361, 0.6401]]}, "definitions": "The barrier for holes is the channel's valence edge less the insulator's, and that for electrons is the insulator's conduction edge less the channel's. By our own rule, the glass's valence edge passes over one filled level for every 20 anions, which in oxides usually puts it 0.2 to 0.7 eV under the highest, and with nitrogen can put it further. Its conduction edge passes over up to as many empty levels that are spread over fewer than ten atoms.", "run_times": ["r²SCAN and HSE06 on the channel's crystal (4 atoms): 11 s on 16 vCPUs (Intel Xeon).", "melt, quench and vibrations of the glass with PET-MAD, 6 runs (99 atoms): 1,727 to 2,499 s each on 4 vCPUs (AMD EPYC).", "r²SCAN relaxation of the glass in the DFT code, 6 runs (99 atoms): 224 to 1,028 s each on 16 vCPUs (AMD EPYC, Intel Xeon).", "levels of the glass in the DFT code, once with HSE06 and twice with dielectric-dependent PBE0, 6 runs (99 atoms): 492 to 1,170 s each on 16 vCPUs (AMD EPYC, Intel Xeon).", "melt and quench of the insulator on the channel with PET-MAD, 10 runs (283 atoms): 1,116 to 3,912 s each on 16 vCPUs (AMD EPYC).", "r²SCAN relaxation of the stack in the DFT code, 10 runs (373 atoms): 439 to 1,441 s each on 16 vCPUs (Intel Xeon)."]}